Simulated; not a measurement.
{"formula": "Nb25S48", "space_group": "Cm", "property": "magnetic ground state among collinear orders", "method": {"name": "r²SCAN", "program": "dft", "known_error": "On metals with no moment on V to Ni or in an f shell in our tests, it told rightly whether a magnet has a net moment or is an antiferromagnet in 4 of 7, gave moments to 7 of 18 that have no magnetic order, and made weak magnets' moments several times too large. Its competing phases and elements may have used any of our builds. Put on one zero, their energies agreed within 0.13 meV per atom in nine of ten, but about one magnetic run in fifty ended in another state."}, "notes": ["The moments are spins alone, and a site's is that within a sphere whose radius is about 0.4 of its atom's shortest bond.", "A label such as Nb1 counts that element's sites, in the structure's order.", "r²SCAN can give a metal moments that are too large, or that the real one lacks, and can choose the wrong order."], "caution": "Some of these results are doubtful; see the notes after them.", "values": {"magnetic_order": "antiferromagnetic", "kind_of_order_is_decided_in_this_method": false, "net_moment_μB_per_formula_unit": 0.0, "site_moments_μB": {"Nb1": [0.42, -0.42], "Nb3": [0.06, -0.06], "Nb4": [0.04, -0.04], "Nb5": [0.35, -0.35], "Nb6": [0.26, -0.26], "Nb7": [0.28, -0.28], "Nb8": [0.28, -0.28], "Nb9": [0.28, -0.28], "Nb10": [0.03, -0.03], "Nb11": [0.11, -0.11], "Nb12": [0.4, -0.4], "Nb13": [0.11, -0.11], "Nb14": [0.43, -0.43], "Nb15": [0.42, -0.42]}, "list_of_orders": [{"order": "the ground state's order (spins opposed in none of the Nb7–Nb7 pairs at 3.26 Å, all of the Nb8–Nb9 pairs at 3.26 Å, none of the Nb6–Nb8 pairs at 6.44 Å and none of the Nb12–Nb7 pairs at 6.47 Å)", "energy_meV_per_magnetic_atom": -3.9}, {"order": "spins opposed in none of the Nb7–Nb7 pairs at 3.26 Å, all of the Nb8–Nb9 pairs at 3.26 Å and all of the Nb12–Nb7 pairs at 6.47 Å (0.3 μB on only 59% of the Nb)", "energy_meV_per_magnetic_atom": -1.3}, {"order": "spins opposed in half of the Nb8–Nb9 pairs at 3.26 Å, all of the Nb6–Nb8 pairs at 6.44 Å and all of the Nb12–Nb7 pairs at 6.47 Å", "energy_meV_per_magnetic_atom": -1.1}, {"order": "spins opposed in all of the Nb7–Nb7 pairs at 3.26 Å, none of the Nb8–Nb9 pairs at 3.26 Å, none of the Nb13–Nb6 pairs at 3.30 Å and all of the Nb12–Nb7 pairs at 6.47 Å", "energy_meV_per_magnetic_atom": -0.8}, {"order": "parallel spins", "energy_meV_per_magnetic_atom": 0}]}, "structure": {"cell": {"a": 14.701, "b": 20.145, "c": 11.63, "beta": 121.86}, "sites": [["Nb", "2a", 0, 0, 0], ["Nb", "2a", 0.0023, 0, 0.5047], ["Nb", "2a", 0.2662, 0, 0.6812], ["Nb", "2a", 0.4819, 0, 0.99], ["Nb", "2a", 0.4909, 0, 0.4941], ["Nb", "4b", -0.0084, 0.4165, 0.2432], ["Nb", "4b", -0.0003, 0.0808, 0.2533], ["Nb", "4b", 0, 0.0844, 0.7485], ["Nb", "4b", -0.0008, 0.1655, 0.5062], ["Nb", "4b", -0.0053, 0.251, 0.7506], ["Nb", "4b", 0.4828, 0.0831, 0.7427], ["Nb", "4b", 0.4932, 0.1665, 0.4993], ["Nb", "4b", 0.4912, 0.1667, 0.9974], ["Nb", "4b", 0.4965, 0.2511, 0.2507], ["Nb", "4b", 0.4974, 0.3333, 1.0003], ["S", "2a", 0.1246, 0, 0.2493], ["S", "2a", 0.1291, 0, 0.7547], ["S", "2a", 0.3596, 0, 0.5647], ["S", "2a", 0.3641, 0, 0.0824], ["S", "2a", 0.6076, 0, 0.7434], ["S", "2a", 0.6126, 0, 0.2407], ["S", "2a", 0.8751, 0, 0.0833], ["S", "2a", 0.878, 0, 0.5872], ["S", "4b", 0.1086, 0.4187, 0.9907], ["S", "4b", 0.1189, 0.252, 0.9999], ["S", "4b", 0.1138, 0.3366, 0.7474], ["S", "4b", 0.1197, 0.2511, 0.5006], ["S", "4b", 0.1225, 0.0843, 0.9998], ["S", "4b", 0.1159, 0.4174, 0.4949], ["S", "4b", 0.1213, 0.1664, 0.2501], ["S", "4b", 0.1227, 0.17, 0.7538], ["S", "4b", 0.1177, 0.3336, 0.2462], ["S", "4b", 0.129, 0.0831, 0.5064], ["S", "4b", 0.3584, 0.0896, 0.8316], ["S", "4b", 0.3659, 0.1687, 0.5785], ["S", "4b", 0.3738, 0.3358, 0.0856], ["S", "4b", 0.3736, 0.3336, 0.5855], ["S", "4b", 0.3686, 0.0846, 0.329], ["S", "4b", 0.3691, 0.1696, 0.0844], ["S", "4b", 0.3702, 0.2524, 0.8337], ["S", "4b", 0.3749, 0.4172, 0.8335], ["S", "4b", 0.3728, 0.2522, 0.3355], ["S", "4b", 0.3784, 0.4174, 0.3383]], "relaxed_in": "r²SCAN", "starting_structure": "a calculated one from the Materials Project"}, "ground_state": {"method": "r²SCAN", "program": "dft", "energy_above_hull_meV_per_atom": 0}, "notes_on_the_results": {"notes": ["By their coarse meshes of k-points, the list's energies can be several meV off.", "The magnetic order is undecided, since the lowest states are too close to rank with confidence. One of them has a net moment of 4.8 μB per formula unit, and the values are for another. Spins are opposed in all of the Nb8–Nb9 pairs at 3.25 Å and in none of the Nb7–Nb7 pairs at 3.26 Å.", "This is the lowest state found from 64 collinear starts. The list's distances and energies, per magnetic atom, are from rougher runs with fewer k-points, on the structure relaxed from parallel spins. With the two compared states relaxed and with the full k-points, this state lies 4.4 meV per magnetic atom below parallel spins. The list leaves out further states, from −1.0 up. The atoms that count as magnetic here are 64% of the Nb."]}}